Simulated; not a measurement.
{"formula": "YScPdCu", "space_group": "Amm2", "property": "plasma frequency and Fermi velocity", "method": {"name": "r²SCAN", "program": "The DFT code and BoltzTraP2 26.3.1", "known_error": "In our tests on 28 metals, its plasma frequencies missed the measured ones by 13% in the median and were mostly too high, most of all in the magnets Fe and FeSn, at 1.7 and 2.6 times the measured."}, "notes": ["BoltzTraP2 interpolated the bands from 430 irreducible k-points. The sums over the Fermi surface are at 300 K, without spin–orbit coupling. The plasma frequency is Drude's, unscreened. All electrons are taken to have one mean free path λ, which isn't calculated. Correlations that make electrons heavier are left out."], "values": {"plasma_frequency_eV": 3.79, "rms_fermi_velocity_1e5_m_per_s": 4.23, "resistivity_times_mean_free_path_1e-16_ohm_m2": 15.7, "lowest_plasma_frequency_eV": 3.05, "highest_plasma_frequency_eV": 4.14, "resistivity_times_mean_free_path_along_best_axis_1e-16_ohm_m2": 13.1, "resistivity_times_mean_free_path_along_worst_axis_1e-16_ohm_m2": 24.5}, "structure": {"cell": {"a": 4.409, "b": 3.582, "c": 10.186}, "sites": [["Y", "2a", 0, 0, 0], ["Sc", "2b", 0.5, 0, 0.2787], ["Pd", "2a", 0, 0, 0.7232], ["Cu", "2b", 0.5, 0, 0.5669]], "relaxed_in": "r²SCAN", "starting_structure": "a calculated one from the Alexandria database"}, "ground_state": {"method": "r²SCAN", "program": "dft", "energy_above_hull_meV_per_atom": 46, "magnetic_order": "none"}, "notes_on_the_results": {"notes": ["The plasma frequency is 4.14 eV along a, 4.08 along b and 3.05 along c, with a root mean square of 3.79. On their own k-mesh, these sums have 0.62 states per eV and atom at the Fermi level.", "The resistivity times λ is 13.1 × 10⁻¹⁶ Ω m² along b, 13.5 along a and 24.5 along c, with a harmonic mean of 15.7."]}, "run_times": {"this_property": ["r²SCAN single point with band energies, 3 runs (4 atoms, 576 k-points): from 22 s (bands at 168 k-points) to 32 s (bands at 430 k-points) on 4 vCPUs (AMD EPYC), summing to 84 s.", "BoltzTraP2, band interpolation and Boltzmann transport, 2 runs (4 atoms, 3 bands): 5 s (168 irreducible k-points) and 6 s (430 irreducible k-points) on 4 vCPUs (AMD EPYC).", "Together these used 6.3 vCPU-minutes."]}}